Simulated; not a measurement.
{"material": "amorphous Bi₆₄Ba₃₆ oxide", "family": "optical oxide films and glasses", "design": {"base": "Bi", "second": "Ba", "second_percent": 36, "third": null, "third_percent": 0, "fourth": null, "fourth_percent": 0}, "nominal_atomic_percent": {"Ba": 15.52, "Bi": 27.59, "O": 56.9}, "method": "The learned potential PET-MAD-S 1.6 cooled 6 melts of about 101 atoms (starting temperature 4100 to 4300 K) at 90 to 96 K/ps, with its pressure corrected to DFT's, to 45% of their starting temperature, and then to 300 K in a few ps. r²SCAN+rVV10 then relaxed each glass's atoms and volume at 0 K. Springs kept the hot anions from pairing. So fast a quench leaves more disorder than a real glass has, and the composition may really crystallise or unmix. VASP then calculated the cells in r²SCAN+rVV10 at one k-point, without spin. A cell counts as relaxed if no force is over 0.15 eV/Å. A learned potential proposes how the ions follow a strain or a field, and directions in which it slides are pinned. That can leave one cell's modulus a fifth too high. The moduli are Voigt's averages, an upper bound. Neighbours are counted within 1.32 times the cation's usual distance to its three nearest anions, and their means are over the cations. The mean bond length averages each kind of bond's median. The formation energy is from the elements' crystals and molecules, whose runs had their own cutoff and k-meshes, with no correction. The electrons' responses are plain r²SCAN's. ε∞ and the Born charges are from our DFT code, by perturbation theory on a 3×3×3 mesh, and the ions' part of κ from its r²SCAN+rVV10 forces at one k-point. For the charges and the ions' part, our DFT code first relaxed each cell's atoms and volume again, in r²SCAN+rVV10. ε∞, the other values and any relaxed structure shown are of the cells as VASP had relaxed them. The spectrum is VASP's, of independent electrons on a 2×2×2 mesh, with the empty bands raised by HSE06's shift. Tauc's line is fitted where α is 30,000 to 200,000 per cm, and no gap is given where it ends well below the cells' lowest transitions. The index is at 633 nm, from our DFT code's ε∞, with that spectrum's dispersion.", "check_against_measurements": {"summary": "Against measurements on dense films and bulk glasses of oxides and oxynitrides, this method's mean error, and its root-mean-square error in a change, were: density 1% low and 5% (45 cases); Young's modulus 18% low and 21% (29 cases); index 1% high and 3% (34 cases); dielectric constant κ 3% low and 37% (76 cases); Tauc gap 13% low and 23% (31 cases, and 1 with no value). Over amorphous materials of all sorts, they were 1% high and 2% for 50 bond lengths, and 1% high and 13% for 53 coordination numbers. No formation energy or thermal conductivity was compared. Those cases had ε∞, the Born charges and the forces from VASP, so the index and κ with our DFT code's haven't been compared with measurements.", "properties": {"density": {"bar": "met", "least_change_taken_as_resolved": "12%"}, "Young's modulus": {"bar": "missed, with an error in a change of 21% (23% among films), against a bar of 11% and 64% for predicting no change", "least_change_taken_as_resolved": "26%"}, "refractive index": {"bar": "missed, with an error in a change of 4.1% among films, against a bar of 3.5% and 19% for predicting no change", "least_change_taken_as_resolved": "7%"}, "dielectric constant κ": {"bar": "missed, with an error in a change of 37% (45% among films), against a bar of 15% and 90% for predicting no change", "least_change_taken_as_resolved": "57%"}, "Tauc gap": {"bar": "missed, with an error in a change of 23%, against a bar of 9% and 39% for predicting no change", "least_change_taken_as_resolved": "26%"}, "mean bond length": {"bar": "missed, with an error in a change of 2.7% among films, against a bar of 2% and 22% for predicting no change", "least_change_taken_as_resolved": "4%"}, "mean coordination number": {"bar": "missed, with an error in a change of 13% (15% among films), against a bar of 10% and 69% for predicting no change", "least_change_taken_as_resolved": "17%"}}}, "density_g_per_cm3": {"mean": 7.143, "standard_error": 0.153, "cells": 4}, "youngs_modulus_gpa": {"mean": 35.537, "standard_error": 2.33, "cells": 3}, "refractive_index": {"mean": 2.198, "standard_error": 0.054, "cells": 2}, "static_dielectric_constant": {"mean": 18.652, "standard_error": 0.268, "cells": 2}, "tauc_gap_ev": {"mean": 2.954, "standard_error": 0.204, "cells": 2}, "mean_coordination": {"mean": 5.034, "standard_error": 0.033, "cells": 4}, "mean_bond_length_angstrom": {"mean": 2.451, "standard_error": 0.005, "cells": 4}, "formation_energy_ev_per_atom": {"mean": -1.814, "standard_error": 0.003, "cells": 4}, "reuss_lower_bound_on_youngs_modulus_gpa": 32.63, "neighbours": {"Ba": {"O": {"number": 6.694, "median_distance_angstrom": 2.754}}, "Bi": {"O": {"number": 4.116, "median_distance_angstrom": 2.178}}, "O": {"Ba": {"number": 1.804, "median_distance_angstrom": 2.754}, "Bi": {"number": 2.004, "median_distance_angstrom": 2.178}}}, "spectrum": {"note": "Near and below the gap it includes the defect states that so fast a quench leaves.", "photon_energy_ev": [2.0, 2.5, 3.0, 3.5, 4.0, 4.5, 5.0, 5.5, 6.0], "epsilon_2": [0.0, 0.0, 0.02, 0.504, 1.532, 2.878, 4.213, 5.06, 5.195]}, "notes_on_the_results": {"remarks": ["Cell 1 gave no relaxation. The relaxation stalled.", "Cell 3 gave no relaxation. The relaxation stalled.", "Cell 6 gave no elastic constants. They came out unstable, which this method's noise can cause.", "Cell 4's response to a field is kept, but is doubtful. Our DFT code's relaxation rearranged it, moving an atom by 2.7 Å, so the ions' part of its κ is of a different structure from its other values.", "HSE06's highest filled and lowest empty levels at Γ, which may be a defect's, lie 3.08, 3.09 eV apart in the cells. It puts the six levels on each side of the gap 0.69 eV further apart, on average, than r²SCAN does.", "Tauc's line is fitted to the cells' mean r²SCAN spectrum of independent electrons, raised by that much, where α is 30,000 to 200,000 cm⁻¹. α first reaches 10,000 cm⁻¹ at 3.20 eV and 100,000 cm⁻¹ at 3.90 eV.", "The cells' own indices are 2.251, 2.143, and those cells' mean density is 7.143 g/cm³."]}, "run_times": ["r²SCAN response to a field in our DFT code, 4 runs (100 to 102 atoms): 45 to 55 s each on one H100.", "r²SCAN+rVV10 relaxation in our DFT code, 2 runs (100 to 102 atoms): 89 to 513 s each on 8 vCPUs (AMD EPYC, Intel Xeon).", "r²SCAN+rVV10 force constants in our DFT code, along moves proposed by the learned potential PET-MAD-S 1.6, 2 runs (100 to 102 atoms): 488 to 627 s each on 8 vCPUs (Intel Xeon)."]}